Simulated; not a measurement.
{"formula": "SrSi7P10", "space_group": "P1", "property": "infrared spectrum", "method": {"name": "r²SCAN, from the harmonic vibrations at Γ and the Born charges", "program": "dft", "known_error": "In our tests of r²SCAN on 200 measured infrared and Raman lines of 41 crystals, half of the frequencies were within 1.6% and nine in ten within 7%, soft ones worst, but no intensity was compared with a measurement."}, "notes": ["By symmetry, the optical modes are 51A, seen in both Raman and infrared spectra.", "Only a few kinds of bond are examined in naming a mode's motion, so it may also stretch others.", "The lines are at their harmonic, transverse frequencies. Stability away from Γ wasn't calculated. Intensities are areas, averaged over directions and for a mole of the formula as it's written. A relative one has the largest as 100. Only the main shares of the kinetic energy are given."], "values": {"infrared_active_lines": 51, "strongest_line_cm-1": 506, "its_intensity_km_per_mol": 1132, "total_intensity_km_per_mol": 7018, "highest_polar_longitudinal_frequency_cm-1": 537, "lines": [{"frequency_cm-1": 50, "symmetry": "A", "relative_intensity": 10, "raman_active": true, "kinetic_energy": "Sr 83%"}, {"frequency_cm-1": 58, "symmetry": "A", "relative_intensity": 9, "raman_active": true, "kinetic_energy": "Sr 81%"}, {"frequency_cm-1": 67, "symmetry": "A", "relative_intensity": 9, "raman_active": true, "kinetic_energy": "Sr 82%"}, {"frequency_cm-1": 112, "symmetry": "A", "relative_intensity": 0, "raman_active": true, "kinetic_energy": "P 79%, Si 20%"}, {"frequency_cm-1": 129, "symmetry": "A", "relative_intensity": 2, "raman_active": true, "kinetic_energy": "P 64%, Si 36%"}, {"frequency_cm-1": 138, "symmetry": "A", "relative_intensity": 0, "raman_active": true, "kinetic_energy": "P 62%, Si 38%"}, {"frequency_cm-1": 143, "symmetry": "A", "relative_intensity": 2, "raman_active": true, "kinetic_energy": "P 65%, Si 35%"}, {"frequency_cm-1": 147, "symmetry": "A", "relative_intensity": 5, "raman_active": true, "kinetic_energy": "P 77%, Si 21%"}, {"frequency_cm-1": 156, "symmetry": "A", "relative_intensity": 0, "raman_active": true, "kinetic_energy": "P 66%, Si 34%"}, {"frequency_cm-1": 159, "symmetry": "A", "relative_intensity": 2, "raman_active": true, "kinetic_energy": "P 63%, Si 37%"}, {"frequency_cm-1": 168, "symmetry": "A", "relative_intensity": 2, "raman_active": true, "kinetic_energy": "P 66%, Si 34%"}, {"frequency_cm-1": 176, "symmetry": "A", "relative_intensity": 1, "raman_active": true, "kinetic_energy": "P 70%, Si 29%"}, {"frequency_cm-1": 178, "symmetry": "A", "relative_intensity": 0, "raman_active": true, "kinetic_energy": "P 63%, Si 37%"}, {"frequency_cm-1": 188, "symmetry": "A", "relative_intensity": 2, "raman_active": true, "kinetic_energy": "P 66%, Si 33%"}, {"frequency_cm-1": 195, "symmetry": "A", "relative_intensity": 3, "raman_active": true, "kinetic_energy": "P 58%, Si 42%"}, {"frequency_cm-1": 199, "symmetry": "A", "relative_intensity": 1, "raman_active": true, "kinetic_energy": "P 58%, Si 42%"}, {"frequency_cm-1": 206, "symmetry": "A", "relative_intensity": 2, "raman_active": true, "kinetic_energy": "P 60%, Si 39%"}, {"frequency_cm-1": 208, "symmetry": "A", "relative_intensity": 3, "raman_active": true, "kinetic_energy": "P 61%, Si 39%"}, {"frequency_cm-1": 218, "symmetry": "A", "relative_intensity": 8, "raman_active": true, "kinetic_energy": "P 63%, Si 37%"}, {"frequency_cm-1": 223, "symmetry": "A", "relative_intensity": 2, "raman_active": true, "kinetic_energy": "P 70%, Si 30%"}, {"frequency_cm-1": 234, "symmetry": "A", "relative_intensity": 0, "raman_active": true, "kinetic_energy": "P 69%, Si 31%"}, {"frequency_cm-1": 245, "symmetry": "A", "relative_intensity": 2, "raman_active": true, "kinetic_energy": "P 66%, Si 34%"}, {"frequency_cm-1": 253, "symmetry": "A", "relative_intensity": 3, "raman_active": true, "kinetic_energy": "P 66%, Si 33%"}, {"frequency_cm-1": 291, "symmetry": "A", "relative_intensity": 0, "raman_active": true, "kinetic_energy": "P 89%"}, {"frequency_cm-1": 314, "symmetry": "A", "relative_intensity": 1, "raman_active": true, "kinetic_energy": "P 80%, Si 20%"}, {"frequency_cm-1": 320, "symmetry": "A", "relative_intensity": 1, "raman_active": true, "kinetic_energy": "P 82%, Si 18%"}, {"frequency_cm-1": 337, "symmetry": "A", "relative_intensity": 1, "raman_active": true, "kinetic_energy": "P 88%"}, {"frequency_cm-1": 342, "symmetry": "A", "relative_intensity": 0, "raman_active": true, "kinetic_energy": "P 88%"}, {"frequency_cm-1": 353, "symmetry": "A", "relative_intensity": 2, "raman_active": true, "kinetic_energy": "P 90%"}, {"frequency_cm-1": 358, "symmetry": "A", "relative_intensity": 1, "raman_active": true, "kinetic_energy": "P 90%"}, {"frequency_cm-1": 415, "symmetry": "A", "relative_intensity": 0, "raman_active": true, "kinetic_energy": "Si 69%, P 31%", "motion": "stretches Si–P"}, {"frequency_cm-1": 423, "symmetry": "A", "relative_intensity": 4, "raman_active": true, "kinetic_energy": "Si 75%, P 25%", "motion": "stretches Si–P"}, {"frequency_cm-1": 432, "symmetry": "A", "relative_intensity": 9, "raman_active": true, "kinetic_energy": "Si 55%, P 45%", "motion": "stretches Si–P"}, {"frequency_cm-1": 436, "symmetry": "A", "relative_intensity": 17, "raman_active": true, "kinetic_energy": "Si 52%, P 48%", "motion": "stretches Si–P"}, {"frequency_cm-1": 441, "symmetry": "A", "relative_intensity": 10, "raman_active": true, "kinetic_energy": "Si 56%, P 44%", "motion": "stretches Si–P"}, {"frequency_cm-1": 445, "symmetry": "A", "relative_intensity": 14, "raman_active": true, "kinetic_energy": "Si 53%, P 47%", "motion": "stretches Si–P"}, {"frequency_cm-1": 454, "symmetry": "A", "relative_intensity": 4, "raman_active": true, "kinetic_energy": "Si 53%, P 47%", "motion": "stretches Si–P"}, {"frequency_cm-1": 457, "symmetry": "A", "relative_intensity": 10, "raman_active": true, "kinetic_energy": "Si 50%, P 50%", "motion": "stretches Si–P"}, {"frequency_cm-1": 463, "symmetry": "A", "relative_intensity": 5, "raman_active": true, "kinetic_energy": "P 52%, Si 48%", "motion": "stretches Si–P"}, {"frequency_cm-1": 466, "symmetry": "A", "relative_intensity": 10, "raman_active": true, "kinetic_energy": "Si 55%, P 45%", "motion": "stretches Si–P"}, {"frequency_cm-1": 473, "symmetry": "A", "relative_intensity": 23, "raman_active": true, "kinetic_energy": "Si 55%, P 45%", "motion": "stretches Si–P"}, {"frequency_cm-1": 474, "symmetry": "A", "relative_intensity": 29, "raman_active": true, "kinetic_energy": "Si 54%, P 46%", "motion": "stretches Si–P"}, {"frequency_cm-1": 480, "symmetry": "A", "relative_intensity": 67, "raman_active": true, "kinetic_energy": "Si 55%, P 45%", "motion": "stretches Si–P"}, {"frequency_cm-1": 487, "symmetry": "A", "relative_intensity": 26, "raman_active": true, "kinetic_energy": "Si 55%, P 45%", "motion": "stretches Si–P"}, {"frequency_cm-1": 489, "symmetry": "A", "relative_intensity": 57, "raman_active": true, "kinetic_energy": "Si 59%, P 41%", "motion": "stretches Si–P"}, {"frequency_cm-1": 495, "symmetry": "A", "relative_intensity": 16, "raman_active": true, "kinetic_energy": "Si 57%, P 43%", "motion": "stretches Si–P"}, {"frequency_cm-1": 506, "symmetry": "A", "relative_intensity": 100, "raman_active": true, "kinetic_energy": "Si 58%, P 42%", "motion": "stretches Si–P"}, {"frequency_cm-1": 508, "symmetry": "A", "relative_intensity": 25, "raman_active": true, "kinetic_energy": "Si 61%, P 39%", "motion": "stretches Si–P"}, {"frequency_cm-1": 513, "symmetry": "A", "relative_intensity": 46, "raman_active": true, "kinetic_energy": "Si 62%, P 38%", "motion": "stretches Si–P"}, {"frequency_cm-1": 517, "symmetry": "A", "relative_intensity": 22, "raman_active": true, "kinetic_energy": "Si 62%, P 38%", "motion": "stretches Si–P"}, {"frequency_cm-1": 523, "symmetry": "A", "relative_intensity": 50, "raman_active": true, "kinetic_energy": "Si 63%, P 37%", "motion": "stretches Si–P"}]}, "structure": {"cell": {"a": 6.185, "b": 8.095, "c": 8.193, "alpha": 106.77, "beta": 99.14, "gamma": 105.19}, "sites": [["Sr", "1a", -0.0001, 0.0031, 0.0009], ["Si", "1a", 0.0431, 0.8233, 0.4481], ["Si", "1a", 0.2342, 0.5837, 0.0865], ["Si", "1a", 0.4197, 0.2963, 0.7406], ["Si", "1a", 0.4875, 0.6384, 0.5226], ["Si", "1a", 0.5702, 0.0096, 0.363], ["Si", "1a", 0.6662, 0.3803, 0.1713], ["Si", "1a", 0.9501, 0.4617, 0.6196], ["P", "1a", 0.1027, 0.3513, 0.8182], ["P", "1a", 0.2136, 0.7252, 0.6468], ["P", "1a", 0.28, 0.092, 0.4569], ["P", "1a", 0.3508, 0.4269, 0.2509], ["P", "1a", 0.443, 0.8462, 0.081], ["P", "1a", 0.5452, 0.1608, 0.9139], ["P", "1a", 0.6722, 0.5546, 0.7285], ["P", "1a", 0.7579, 0.9046, 0.5586], ["P", "1a", 0.8392, 0.2518, 0.3473], ["P", "1a", 0.9161, 0.6389, 0.1644]], "relaxed_in": "r²SCAN", "starting_structure": "a calculated one from the Open Quantum Materials Database"}, "ground_state": {"method": "r²SCAN", "program": "dft", "energy_above_hull_meV_per_atom": 0, "magnetic_order": "none"}, "notes_on_the_results": {"notes": ["The Born charges, as means over directions and each element's atoms, are 3.24 for Sr, 2.11 for Si and −1.80 for P. A line's dipole needn't follow from the mean Born charges, since their principal values run from 1.48 to 2.74 for Si and from −3.00 to −1.08 for P.", "The remaining notes are on the crystal's structure and ground state.", "At its size, the gap in r²SCAN is typically 20 to 40% too narrow, by our tests, and can be under half the real one."]}, "run_times": {"this_property": ["r²SCAN DFPT Γ-point phonons, permittivity and Born charges with their ground state (18 atoms, 80 k-points, further k-points of its own for the field's response): 3.3 min on 16 vCPUs (AMD EPYC)."]}}